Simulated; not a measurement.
{"material": "amorphous InGaZnO₄", "defect": "Ni in place of Ga", "method": "These results are calculated by density functional theory, in the hybrid HSE06 unless a key names another functional. The film is modelled by 6 periodic cells, with no surface, which were chosen from 8 for a low energy and a wide gap. First the learned potential PET-MAD-S 1.6 quenched them from the melt at about 60 K/ps, with springs to keep hot anions from pairing. r²SCAN then aged each by keeping whichever of over 100 local disturbances lowered it, and r²SCAN+rVV10 relaxed it to zero stress. Plain r²SCAN then relaxed its atoms once more. Each site is a random Ga atom of a cell. The film only relaxes about the defect, and isn't melted or annealed with it, so an impurity that was there during growth may be bonded otherwise. Our plane-wave PAW DFT code relaxed each charge at fixed volume and spin, first in r²SCAN (500 eV) from distorted starts and from the neighbouring charges' structures, and then in HSE06 (450 eV) from the best of those, at the k-point (¼, ¼, ¼), with Γ too for the band edges. Spin–orbit coupling and zero-point motion are left out. Charged cells have Kumagai and Oba's correction, and vertical levels that of Gake et al., both in our own code, with the film's dielectric constants from perturbation theory in r²SCAN, at Γ in one to three of its cells.", "known_error": "In our tests, mostly on vacancies, H and main-group guests in oxides and nitrides, a site's thermodynamic level in HSE06 moved by 0.05 eV in VASP at the same structures (root mean square), by 0.2 in a cell four times as large, and by 0.2 with 60% more starts, which moved a mean of six sites by 0.1. Most hardly moved, and a few by 1 eV or more. Those starts moved HSE06's vertical levels by 0.4 eV, and formation energies in both HSE06 and r²SCAN by 0.2, apart from two sites in Si₃N₄. Where we compared them, HSE06's gaps of such cells lay from about 1.5 eV under measured ones (SiO₂ and AlN) to about 1 over (Nb₂O₅), so whether a level near an edge is in a real film's gap isn't settled.", "check_against_measurements": "In HSE06, eleven vertical levels in amorphous oxides were 0.9 eV from measured absorption, photoemission and detrapping energies (root mean square), which misses our bar of 0.6, though an absorption also has the attraction that these leave out. The error in a change was 1.2 eV, against 2.1 for predicting none. HSE06's thermodynamic levels in two silicate glasses failed against redox potentials in melts: under 80% of pairs were in order, and changes were worse than predicting none. A melt compensates each charge and these cells don't, and the errors follow the defect's charge, by about 1 eV for each unit.", "definitions": "A level is the Fermi level at which two relaxed charges are equal in energy, whatever barrier lies between them. A vertical level keeps the atoms of its first charge, and has no attraction between electron and hole. Each method's edges are its own highest filled and lowest empty levels of the same cell with nothing added. They can be tail states, and they and the film's own traps can lie on the miscoordinated atoms that a fast quench leaves. U is the level at which a charge gains an electron less that at which it loses one. It is given only at sites where every carrier is on or beside the defect, and the spin on the Ni changes in both steps with no bond between anions made or broken, so its mean needn't be the difference of the mean levels. A carrier counts as spread if under about half of it lies in a sphere of 15 atoms' volume. So small a cell can't hold a shallow, hydrogen-like state. A state with no unpaired electron is spin-restricted. Each method has its own state of each charge, which is the lowest that it found, except that one with a spread carrier has to be 0.7 eV lower to count, and one with a carrier trapped elsewhere 0.5 eV. Charges that weren't tried can be lower, as the film itself can trap further carriers. A bond is any contact within 0.45 Å of the covalent radii's sum that no third atom bridges at over 80°. Formation energies have the Fermi level at the method's own valence edge, and exchange atoms with fcc Ni and α-Ga. They leave out what the glass itself gained, where undoing the defect shows a gain. If the Ni held all the change, its formal valence would be the charge plus 3. An atom's spin or share is that in its Voronoi cell.", "charges_tried": ["+1", "0", "−1", "−2"], "site": "4 of 6", "place_angstrom": [4.11, -0.54, 3.29], "bonds_of_the_Ga_that_was_there_in_r2scan": "O at 1.86, O at 1.86, O at 1.93, O at 1.99, O at 2.06 Å", "the_host_cells_atoms_by_number_of_bonds_in_r2scan": {"Ga": {"4": 9, "5": 5, "6": 1}, "In": {"5": 5, "6": 10}, "O": {"3": 24, "4": 36}, "Zn": {"4": 11, "5": 4}}, "structure_before_relaxing_made_from_the_r2scan_host": {"lattice_angstrom": [[10.903, -0.011, -0.027], [-0.012, 10.698, -0.102], [-0.027, -0.1, 10.955]], "positions_angstrom": {"Ga1": [5.69, 5.49, 4.15], "Ga2": [9.83, 1.01, 4.79], "Ga3": [9.52, 4.23, 11.1], "Ga4": [3.78, 9.61, 0.17], "Ga5": [2.34, 6.7, 9.95], "Ga6": [9.78, 8.36, 5.24], "Ga7": [8.16, 7.44, -0.08], "Ga8": [10.02, 4.22, 5.88], "Ga9": [1.46, 1.82, 6.13], "Ga10": [1.55, 4.39, 7.52], "Ga11": [-0.01, 6.71, 0.47], "Ga12": [7.14, 2.9, 5.71], "Ga13": [5.01, 8.21, 5.47], "Ga14": [5.27, 1.11, 8.09], "In15": [8.59, 1.51, 8.51], "In16": [2.72, 9.09, 8.07], "In17": [6.26, 4.55, 12.26], "In18": [7.21, 10.22, 10.59], "In19": [3.75, 6.66, 1.92], "In20": [1.58, 0.93, 1.96], "In21": [7.14, 10.53, 5.3], "In22": [9.68, 1.56, 0.81], "In23": [7.26, 4.57, 8.95], "In24": [11.16, 9.44, 10.3], "In25": [0.88, 8.36, 2.6], "In26": [9.12, 5.59, 3.28], "In27": [4.13, 5.8, 7.1], "In28": [4.2, 4.17, -1.23], "In29": [3.87, 2.98, 3.33], "O30": [9.85, 7.59, 10.16], "O31": [3.21, 2.49, 10.66], "O32": [10.76, 5.06, 7.33], "O33": [8.02, 0.63, 1.49], "O34": [9.54, 3.87, 1.92], "O35": [7.96, 1.67, 4.49], "O36": [6.08, 3.6, 10.45], "O37": [9.01, 0.54, 6.68], "O38": [3.69, 0.23, 8.37], "O39": [5.23, 7.38, 3.78], "O40": [9.3, 10.7, 9.89], "O41": [10.69, 9.85, 1.39], "O42": [1.63, 2.57, 7.81], "O43": [3.7, 7.79, 6.78], "O44": [4.45, 4.93, 2.85], "O45": [3.91, 9.66, 4.97], "O46": [2.21, 10.51, 0.02], "O47": [7.72, 8.63, 1.25], "O48": [5.56, 3.63, 4.93], "O49": [2.52, 4.99, 6.0], "O50": [9.61, 8.48, 7.1], "O51": [2.04, 9.99, 3.12], "O52": [8.32, 4.37, 5.25], "O53": [5.74, 2.71, 2.07], "O54": [2.07, 6.73, 3.03], "O55": [0.3, 5.04, -0.19], "O56": [-0.04, 4.95, 4.36], "O57": [3.71, 8.11, 9.82], "O58": [3.05, 5.4, 11.16], "O59": [10.59, 1.43, 3.07], "O60": [8.25, 6.23, 7.98], "O61": [0.65, 8.06, 4.85], "O62": [8.11, 5.48, 10.88], "O63": [6.79, 0.59, 8.94], "O64": [1.24, 7.59, 8.7], "O65": [5.65, 6.68, 0.85], "O66": [0.68, 2.01, 0.3], "O67": [3.73, 1.06, 2.41], "O68": [1.96, 3.17, 2.44], "O69": [5.79, 6.15, 5.9], "O70": [6.55, 8.85, 6.33], "O71": [7.79, 3.18, 7.49], "O72": [5.41, 5.67, 8.77], "O73": [10.7, 2.55, 5.58], "O74": [2.7, 5.26, 8.66], "O75": [1.02, 10.36, 8.58], "O76": [4.71, 2.93, 8.02], "O77": [8.9, 2.84, 10.13], "O78": [7.13, 5.43, 2.98], "O79": [0.73, 0.15, 5.84], "O80": [7.06, 8.27, 9.62], "O81": [9.15, 9.87, 4.26], "O82": [2.93, 2.13, 5.09], "O83": [6.08, 10.27, 3.39], "O84": [8.66, 7.05, 4.75], "O85": [10.09, 7.01, 2.05], "O86": [5.94, 1.32, 6.31], "O87": [4.17, 8.82, 1.79], "O88": [1.47, 7.77, 0.44], "O89": [5.23, 10.69, 0.02], "Zn90": [7.69, 8.19, 7.76], "Zn91": [10.29, 6.86, 8.16], "Zn92": [1.55, 6.1, 4.72], "Zn93": [0.2, 3.35, 3.21], "Zn94": [1.78, 3.77, 0.58], "Zn95": [10.51, 10.23, 7.29], "Zn96": [5.43, 7.18, 9.97], "Zn97": [4.33, 2.7, 6.2], "Zn98": [8.96, 9.74, 2.29], "Zn99": [1.98, 9.57, 5.04], "Zn100": [7.74, 6.07, 6.13], "Zn101": [6.83, 1.35, 2.84], "Zn102": [2.18, 1.23, 9.48], "Zn103": [4.72, 1.74, 0.7], "Zn104": [6.16, 8.3, 2.34], "Ni105": [4.11, -0.54, 3.29]}}, "gap_in_hse06_ev": 2.78, "gap_in_r2scan_ev": 1.63, "levels": [{"charges": "+1/0", "above_valence_edge_in_hse06_ev": 0.69, "below_conduction_edge_in_hse06_ev": 2.09, "above_valence_edge_in_r2scan_ev": 0.4}, {"charges": "0/−1", "above_valence_edge_in_hse06_ev": 1.99, "below_conduction_edge_in_hse06_ev": 0.8, "above_valence_edge_in_r2scan_ev": 1.62}, {"charges": "−1/−2", "above_valence_edge_in_hse06_ev": null, "below_conduction_edge_in_hse06_ev": null, "notes_on_hse06": ["Here there is no value, as a carrier is spread over the cell at charge −2."]}], "vertical_levels": [{"from_charge": "+1", "to_charge": "0", "above_valence_edge_in_hse06_ev": 1.65, "below_conduction_edge_in_hse06_ev": 1.14}, {"from_charge": "0", "to_charge": "+1", "above_valence_edge_in_hse06_ev": -0.14, "below_conduction_edge_in_hse06_ev": 2.92, "notes_on_hse06": ["Here it lies within the valence band."]}, {"from_charge": "0", "to_charge": "−1", "above_valence_edge_in_hse06_ev": 3.31, "below_conduction_edge_in_hse06_ev": -0.52, "notes_on_hse06": ["Here it lies within the conduction band."]}, {"from_charge": "−1", "to_charge": "0", "above_valence_edge_in_hse06_ev": 0.75, "below_conduction_edge_in_hse06_ev": 2.03}], "u_by_charge_in_hse06_ev": {"0": 1.29}, "states_in_hse06": [{"charge": "+1", "unpaired_electrons": 2, "carriers": "on or beside the defect", "lowest_of_the_charges_tried_at_fermi_levels": "below 0.69 eV", "formation_energy_in_r2scan_ev": 2.64, "correction_included_in_hse06_ev": 0.14, "bonds_of_the_added_Ni": "O at 1.76, O at 1.78, O at 1.87, O at 1.90, O at 1.93 Å", "atoms_with_most_spin": [{"atom": "Ni105", "spin": 1.36}, {"atom": "O67", "spin": 0.26, "from_the_added_atom_angstrom": 1.8, "bonds": "Ni at 1.78, Zn at 2.18, In at 2.20, In at 2.25 Å"}, {"atom": "O45", "spin": 0.2, "from_the_added_atom_angstrom": 1.8, "bonds": "Ni at 1.76, Ga at 1.95, Zn at 1.96 Å"}, {"atom": "O87", "spin": 0.2, "from_the_added_atom_angstrom": 1.9, "bonds": "Ga at 1.85, Ni at 1.93, Zn at 2.10, In at 2.23 Å"}], "other_minima": [{"uncorrected_energy_over_this_in_hse06_ev": 0.25, "unpaired_electrons": 4}, {"uncorrected_energy_over_this_in_hse06_ev": 0.29, "unpaired_electrons": 0}], "unpaired_electrons_tried_in_either_method": [0, 2, 4], "starts": {"HSE06": 3, "r²SCAN": 21}, "largest_force_ev_per_angstrom": 0.038, "relaxed_positions_of_atoms_that_moved_over_0.15_angstrom": {"In22": [9.6, 1.68, 0.85], "O83": [5.91, 10.31, 3.4]}}, {"charge": "0", "unpaired_electrons": 1, "carriers": "on or beside the defect", "lowest_of_the_charges_tried_at_fermi_levels": "above 0.69 eV and below 1.99 eV", "formation_energy_in_r2scan_ev": 3.04, "bonds_of_the_added_Ni": "O at 1.80, O at 1.86, O at 1.87, O at 1.94, O at 2.08 Å", "atoms_with_most_spin": [{"atom": "Ni105", "spin": 0.96}], "other_minima": [{"uncorrected_energy_over_this_in_hse06_ev": 0.16, "unpaired_electrons": 3}], "unpaired_electrons_tried_in_either_method": [1, 3], "starts": {"HSE06": 2, "r²SCAN": 11}, "largest_force_ev_per_angstrom": 0.035, "relaxed_positions_of_atoms_that_moved_over_0.15_angstrom": {"O45": [3.89, 9.49, 4.93], "O78": [7.17, 5.28, 2.99], "O83": [5.91, 10.37, 3.45], "Zn104": [6.08, 8.51, 2.38], "Ni105": [3.99, -0.43, 3.4]}}, {"charge": "−1", "unpaired_electrons": 2, "carriers": "on or beside the defect", "lowest_of_the_charges_tried_at_fermi_levels": "above 1.99 eV", "formation_energy_in_r2scan_ev": 4.66, "correction_included_in_hse06_ev": 0.13, "bonds_of_the_added_Ni": "O at 1.93, O at 1.97, O at 2.07, O at 2.07, O at 2.13 Å", "atoms_with_most_spin": [{"atom": "Ni105", "spin": 1.75}], "unpaired_electrons_tried_in_either_method": [0, 2], "starts": {"HSE06": 1, "r²SCAN": 11}, "largest_force_ev_per_angstrom": 0.021, "relaxed_positions_of_atoms_that_moved_over_0.15_angstrom": {"In22": [9.73, 1.39, 0.73], "O45": [3.87, 9.67, 5.12], "Zn104": [6.09, 8.5, 2.45]}}, {"charge": "−2", "unpaired_electrons": 3, "carriers": "some spread over the cell", "bonds_of_the_added_Ni": "O at 1.94, O at 1.97, O at 2.06, O at 2.07, O at 2.12 Å", "atoms_with_most_spin": [{"atom": "Ni105", "spin": 1.75}], "other_minima": [{"uncorrected_energy_over_this_in_hse06_ev": 0.0, "unpaired_electrons": 1}], "unpaired_electrons_tried_in_either_method": [1, 3], "starts": {"HSE06": 4, "r²SCAN": 12}, "largest_force_ev_per_angstrom": 0.018, "relaxed_positions_of_atoms_that_moved_over_0.15_angstrom": {"In22": [9.73, 1.39, 0.73], "O45": [3.88, 9.66, 5.12], "Zn104": [6.09, 8.51, 2.45]}}]}